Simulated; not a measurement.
{"reaction": "HfCl3(NMe2) → HfHCl3 + MeN=CH2", "what": "β-Hydride elimination from NMe2 in trichloro(dimethylamido)hafnium, in the gas", "ligands": {"NMe2": "dimethylamido"}, "about": "Each species is calculated as one uncharged molecule in vacuum, in its lowest form found, whatever its form in a real solid, liquid or vapour. Molecules are chosen to fill series, and some have never been made.", "series": ["β-Hydride elimination from NMe2 in MCl3(NMe2), in the gas", "β-Hydride elimination from X in HfCl3X, in the gas", "β-Hydride elimination from NMe2 in Hf(NMe2)Z3, in the gas"], "method": {"program": "The DFT code, in Gaussian basis sets, with all electrons and scalar relativity (X2C).", "structures": "Shapes, conformers and spins were searched with the learned potential OrbMol-v2. The lowest few of each spin were then relaxed in PBE0-D3(BJ), which also gave the harmonic vibrations. That used x2c-TZVPPall on C and H, and the energies' basis on other atoms.", "energies": "Single points on those structures, each with a search for lower electronic states, in x2c-TZVPPall (quadruple zeta from K on) with added diffuse functions, and with no counterpoise correction. Open shells are unrestricted, and so is a singlet where that lowers it. Each species has the spin that is lowest in ωB97M-V, which is the main method. ωB97M(2) is a double hybrid.", "CCSD(T)": "On restricted Hartree–Fock orbitals, in x2c-TZVPPall, plus MP2's change on going to x2c-QZVPPall with added diffuse functions. Hf to Hg instead have cc-pwCVTZ-PP and cc-pwCVQZ-PP, with core potentials. The valence is correlated, with any shells just under it, and the rest is frozen. It isn't extrapolated to a complete basis.", "thermal_terms": "An ideal gas at 1 bar, of rigid rotors with PBE0-D3(BJ)'s unscaled harmonic vibrations. The entropy of modes under about 100 cm⁻¹ is damped by Grimme's formula. Only one conformer counts, so entropies and free energies of floppy molecules are rough. All the methods share these terms, and the spin–orbit shift.", "charges_and_bond_orders": "Intrinsic charges and spin populations come from the DFT code's own form of intrinsic atomic orbitals, and bond orders are Wiberg–Mayer indices in similar orbitals.", "spin_orbit_coupling": "Its shift is that of self-consistent two-component PBE0, in a triple-zeta basis with spin–orbit core potentials on heavy atoms. A light degenerate radical has its first-order lowering instead, and a free F, Cl or Br atom has its hydride's shift plus that lowering (an atom's from the DFT code's built-in PBE atom)."}, "check_against_measurements": "This kind of step is unchecked, as the check had no such case. On 16 measured enthalpies of reductive elimination (of H2, CH4, SiH4 or a halogen, mostly from groups 13 and 14), ωB97M-V is off by a mean of 11 kJ/mol (3.7%), and passes the marks that were set beforehand.", "check_of_the_search": "Of 139 random reactions that were searched again, with 2.5 times the effort and other random starts, 0 of 263 species and 2 of 32 saddles came out over 4 kJ/mol lower. The largest fall in a barrier was 41 kJ/mol (13%). The reaction enthalpies moved by a mean of 0.1 kJ/mol (0.04%). That leaves out 1 whose repeat hadn't ended.", "products_less_reactants": {"enthalpy_at_298_K_kJ_per_mol": {"ωB97M-V": 225.2, "PBE0-D3(BJ)": 239.1, "r²SCAN-D4": 236.7, "ωB97M(2)": 234.5, "CCSD(T)": 231.8}, "agreement": "The 5 values agree on its sign. They span 14 kJ/mol, or 6% of ωB97M-V's.", "its_parts_kJ_per_mol": {"ωB97M-V electronic energy": 244.3, "spin–orbit shift": -0.2, "PBE0-D3(BJ) zero-point energy": -18.8, "heating to 298 K": -0.2}, "PBE0-D3(BJ)_entropy_at_298_K_J_per_mol_K": 161, "ωB97M-V_Gibbs_energy_at_1_bar_kJ_per_mol": {"298 K": 177, "500 K": 143, "700 K": 108}, "D3(BJ)_dispersion's_part_of_PBE0's_value_kJ_per_mol": 14.3}, "barrier": {"path": "One step, in the reactant's spin, in which a hydrogen moves from the ligand's β carbon to the centre, through a four-membered ring. No other mechanism was searched, and one may be faster.", "search": "It's the lowest found in 16 tries with the learned potential OrbMol-v2, refined in PBE0-D3(BJ). It was followed downhill to both sides in PBE0-D3(BJ) too.", "check_against_measurements": "This reaction counts as unchecked, as the check had too few cases like it. A check on 9 measured activation energies (of β-hydride elimination from alkyls of B, Al and Ga, and of the decay of SiH4, Si2H6 and GeH4) missed its marks, as only 5 gave a saddle in PBE0. With ωB97M-V added for such saddles, 9 of the same cases give one, and ωB97M-V is off by a mean of 10 kJ/mol (6.3%), and most on Si2H6, whose saddle lies under its products. Its changes between like molecules are 83% off, and too few are clear for a verdict.", "notes": ["In enthalpy the saddle lies below the separate products, so parting those takes more than this barrier."], "from_the_separate_reactants_to_the_saddle_without_tunnelling": {"enthalpy_at_298_K_kJ_per_mol": {"ωB97M-V": 184.8, "PBE0-D3(BJ)": 192.2, "r²SCAN-D4": 186.4, "ωB97M(2)": 189.1, "CCSD(T)": 189.7}, "agreement": "The 5 values agree on its sign. They span 7 kJ/mol, or 4% of ωB97M-V's.", "its_parts_kJ_per_mol": {"ωB97M-V electronic energy": 199.8, "spin–orbit shift": 0.1, "PBE0-D3(BJ) zero-point energy": -13.3, "heating to 298 K": -1.8}, "PBE0-D3(BJ)_entropy_at_298_K_J_per_mol_K": -8, "ωB97M-V_Gibbs_energy_at_1_bar_kJ_per_mol": {"298 K": 187, "500 K": 188, "700 K": 188}, "D3(BJ)_dispersion's_part_of_PBE0's_value_kJ_per_mol": -1.2}, "saddle_in_PBE0-D3(BJ)": {"imaginary_wavenumber_cm⁻¹": 205, "breaking": [{"bond": "C–H", "length_Å": 1.995, "order": 0.17}, {"bond": "Hf–N", "length_Å": 2.308, "order": 0.41}], "forming": [{"bond": "Hf–H", "length_Å": 1.88, "order": 0.64}], "moving_hydrogen's_intrinsic_charge_e": -0.25, "centre's_intrinsic_charge_e": 1.19, "atoms_Å": "Hf 0.000 0.000 0.000; Cl -1.742 0.934 -1.253; Cl 0.899 1.128 1.831; Cl 1.744 0.200 -1.540; C -0.784 -1.928 1.587; N -1.622 -0.988 1.311; C -2.896 -1.391 0.738; H 0.363 -1.844 -0.043; H -1.020 -2.989 1.488; H 0.131 -1.682 2.123; H -3.589 -0.554 0.787; H -3.310 -2.242 1.284; H -2.788 -1.669 -0.315"}}, "rates": {"method": "Transition-state theory for this one path, with no tunnelling or recrossing. It's capped where the step or its reverse would outrun the collisions of hard spheres 5 Å across. It's the forward rate alone, in the high-pressure limit, so a small molecule at a reactor's pressure can be far slower, and a surface far faster. The rates aren't checked against measurements, and an error of 10 kJ/mol changes one 8-fold at 300 °C. The methods share their entropies, whose error can be tenfold too, and isn't in the spread.", "200 °C": {"log10_of_the_rate_per_s": {"ωB97M-V": -7.7, "PBE0-D3(BJ)": -8.5, "r²SCAN-D4": -7.9, "ωB97M(2)": -8.2, "CCSD(T)": -8.3}, "spread_across_methods_in_powers_of_ten": 0.8, "in_ωB97M-V": {"set_by": "the saddle", "ΔH_kJ_per_mol": 184, "log10_of_the_prefactor_of_exp(−ΔH/RT)_per_s": 12.6}}, "300 °C": {"log10_of_the_rate_per_s": {"ωB97M-V": -4.1, "PBE0-D3(BJ)": -4.7, "r²SCAN-D4": -4.2, "ωB97M(2)": -4.4, "CCSD(T)": -4.5}, "spread_across_methods_in_powers_of_ten": 0.7, "in_ωB97M-V": {"set_by": "the saddle", "ΔH_kJ_per_mol": 184, "log10_of_the_prefactor_of_exp(−ΔH/RT)_per_s": 12.7}}, "400 °C": {"log10_of_the_rate_per_s": {"ωB97M-V": -1.5, "PBE0-D3(BJ)": -2.0, "r²SCAN-D4": -1.6, "ωB97M(2)": -1.8, "CCSD(T)": -1.8}, "spread_across_methods_in_powers_of_ten": 0.6, "in_ωB97M-V": {"set_by": "the saddle", "ΔH_kJ_per_mol": 184, "log10_of_the_prefactor_of_exp(−ΔH/RT)_per_s": 12.8}}}, "species": [{"species": "HfCl3(NMe2)", "name": "trichloro(dimethylamido)hafnium", "formula": "C2H6Cl3HfN", "spin": "singlet", "starts_relaxed": {"by the learned potential": 16, "by DFT, until clearly higher": 1}, "in_PBE0-D3(BJ)": {"bonds_to_the_centre": [{"ligand": "Cl", "count": 2, "distances_Å": {"Hf–Cl": 2.333}, "bond_order": 0.98, "relaxed_force_constant_N_per_m": 235, "ligand's_intrinsic_charge_e": -0.37}, {"ligand": "Cl", "count": 1, "distances_Å": {"Hf–Cl": 2.323}, "bond_order": 1.04, "relaxed_force_constant_N_per_m": 242, "ligand's_intrinsic_charge_e": -0.34}, {"ligand": "NMe2", "count": 1, "distances_Å": {"Hf–N": 1.97}, "bond_order": 1.11, "relaxed_force_constant_N_per_m": 378, "ligand's_intrinsic_charge_e": -0.2}], "angles_degrees": {"Cl–Hf–Cl": [109, 113], "Cl–Hf–N": [107, 108]}, "centre's_charge_e": {"intrinsic": 1.27, "Bader": 2.42}, "dipole_moment_D": 3.27, "highest_filled_level_eV": -7.31, "orbital_gap_eV": 5.87, "zero_point_energy_kJ_per_mol": 223.6, "entropy_at_298_K_J_per_mol_K": 450, "strongest_harmonic_infrared_bands_[cm⁻¹,km/mol]": [[381, 170], [983, 112], [1200, 47], [3002, 108], [3069, 51]], "atoms_Å": "Hf 0.000 0.000 0.000; Cl -1.327 0.493 -1.855; Cl -0.293 1.649 1.625; Cl 2.234 -0.313 -0.557; C -0.050 -2.967 0.992; N -0.677 -1.688 0.757; C -2.071 -1.644 1.154; H 0.993 -2.947 0.677; H -0.561 -3.761 0.435; H -0.081 -3.230 2.056; H -2.507 -0.658 0.958; H -2.184 -1.840 2.227; H -2.665 -2.376 0.596"}}, {"species": "HfHCl3", "name": "trichlorohydridohafnium", "formula": "HCl3Hf", "spin": "singlet", "starts_relaxed": {"by the learned potential": 16, "by DFT, until clearly higher": 3}, "in_PBE0-D3(BJ)": {"bonds_to_the_centre": [{"ligand": "H", "count": 1, "distances_Å": {"Hf–H": 1.811}, "bond_order": 0.86, "relaxed_force_constant_N_per_m": 187, "ligand's_intrinsic_charge_e": -0.29}, {"ligand": "Cl", "count": 3, "distances_Å": {"Hf–Cl": 2.302}, "bond_order": 1.09, "relaxed_force_constant_N_per_m": 259, "ligand's_intrinsic_charge_e": -0.31}], "angles_degrees": {"Cl–Hf–Cl": [113], "Cl–Hf–H": [105]}, "centre's_charge_e": {"intrinsic": 1.22, "Bader": 2.36}, "dipole_moment_D": 0.23, "highest_filled_level_eV": -9.23, "orbital_gap_eV": 7.09, "zero_point_energy_kJ_per_mol": 25.6, "entropy_at_298_K_J_per_mol_K": 350, "strongest_harmonic_infrared_bands_[cm⁻¹,km/mol]": [[384, 103], [529, 183], [1800, 208]], "atoms_Å": "Hf 0.000 0.000 0.000; H 1.319 -0.988 -0.750; Cl 0.841 2.140 0.123; Cl -0.373 -0.956 2.061; Cl -1.790 -0.197 -1.434"}}, {"species": "MeN=CH2", "name": "N-methylmethanimine", "formula": "C2H5N", "smiles": "C=NC", "spin": "singlet"}], "run_times": ["search over shapes, conformers and spins, with the learned potential OrbMol-v2, 3 runs (5 to 13 atoms): 17 to 40 s each on 4 vCPUs (AMD EPYC).", "PBE0-D3(BJ) relaxations and vibrations, in the DFT code (13 atoms): 247 s on 8 vCPUs (AMD EPYC).", "single points in four functionals, with PBE0's charges and bond orders, in the DFT code, 2 runs (13 atoms): 160 to 169 s each on 8 vCPUs (AMD EPYC).", "PBE0-D3(BJ) relaxations and vibrations, in the DFT code, 2 runs (5 to 8 atoms): 34 to 387 s each on 4 vCPUs (AMD EPYC).", "single points in four functionals, with PBE0's charges and bond orders, in the DFT code, 2 runs (5 to 8 atoms): 23 to 98 s each on 4 vCPUs (AMD EPYC).", "PBE0 single points without and with spin–orbit coupling, in the DFT code, 2 runs (13 atoms): 17 to 18 s each on 8 vCPUs (AMD EPYC).", "CCSD(T) in a triple-zeta basis, and MP2 in a quadruple-zeta one, in the DFT code, 3 runs (5 to 13 atoms): 28 to 319 s each on 16 vCPUs (AMD EPYC).", "PBE0 single points without and with spin–orbit coupling, in the DFT code, 2 runs (5 to 8 atoms): 4 to 10 s each on 4 vCPUs (AMD EPYC).", "CCSD(T) in a triple-zeta basis, and MP2 in a quadruple-zeta one, in the DFT code (8 atoms): 6 s on 8 vCPUs (AMD EPYC).", "search for the saddle point, with the learned potential OrbMol-v2 (13 atoms): 146 s on 4 vCPUs (AMD EPYC).", "PBE0-D3(BJ) saddle search and vibrations, in the DFT code (13 atoms): 821 s on 8 vCPUs (AMD EPYC)."]}